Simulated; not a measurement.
{"formula": "Bi2AsS2", "space_group": "C2/m", "property": "point defect", "of": {"defect": "Cl on S's site", "site": ["S", "4i", 0.4737, 0, 0.7634]}, "method": {"name": "r²SCAN+rVV10 supercell at one k-point, searched from several starting structures in PBEsol, corrected for its size, and set against HSE06's band edges", "program": "VASP 6.6.1, with our DFT code for the band edges and the permittivity, and pydefect 0.10.1 for the correction", "known_error": "Twenty donors' levels were 0.15 eV from measured ones on average, but the seven deeper than 0.1 eV were 0.4 off and the worst 1.4; formation energies were 0.5 eV off for Schottky and Frenkel pairs, nearly all in halides, and a like calculation of neutral oxygen vacancies was 0.8 eV off."}, "notes": ["Only the nearest neighbours are listed, so longer bonds may be left out.", "The remaining notes are on the crystal's structure and ground state.", "Without spin–orbit coupling, the gap in r²SCAN+rVV10 of a compound of Pb, Bi or Po can be far wider than the real one, as it is in PbTe and Bi₂Te₃.", "With spin–orbit coupling a gap in r²SCAN+rVV10 is usually too narrow, so it needn't be nearer the real one than the gap without."], "caution": "Some of these results are doubtful; see the notes after them.", "values": {"host_band_gap_eV": 0.68, "stable_charges": [1, 0], "transition_levels": [{"charges": "+1/0", "above_valence_band_eV": 0.67, "below_conduction_band_eV": 0.0, "kind": "shallow donor"}], "formation_energy_with_fermi_level_at_valence_band_top_eV": {"+1": -0.12, "0": 0.55, "-1": 1.88}, "formation_energy_with_fermi_level_in_mid_gap_eV": 0.22, "growth_for_these_energies": {"favours_the_defect": "most", "chemical_potentials_from_elements_at_0_K_eV": {"Cl": -1.71, "S": -0.69}, "in_equilibrium_with": ["the phases into which the crystal would decompose, in its place", "elemental As", "solid BiAs (structure by analogy)", "solid Bi₂S₃ from the Materials Project", "solid BiSCl from the Materials Project"]}}, "structure": {"cell": {"a": 10.841, "b": 4.057, "c": 12.699, "beta": 112.94}, "sites": [["Bi", "4i", 0.087, 0, 0.3975], ["Bi", "4i", 0.2736, 0, 0.8331], ["As", "4i", 0.1152, 0, 0.0088], ["S", "4i", 0.3317, 0, 0.4211], ["S", "4i", 0.4737, 0, 0.7634]], "relaxed_in": "r²SCAN+rVV10", "starting_structure": "a calculated one, made by putting other elements into a structure from the Materials Project or the Crystallography Open Database and relaxing it with the learned potential PET-OMat"}, "ground_state": {"method": "r²SCAN+rVV10", "program": "our DFT code", "energy_above_hull_meV_per_atom": 15, "magnetic_order": "none"}, "notes_on_the_results": {"notes": ["Charges from +1 to −1 were calculated, in a supercell of 50 atoms whose images lie 10.8 Å apart. There, at one mean-value k-point, away from Γ, VASP relaxed twelve defect structures with PBEsol, and then, with r²SCAN+rVV10, the best at each charge that the defect held. A relaxation stops, often at its first step in the second functional, once it is predicted to gain under 4 meV more in the first or 8 meV in the second, and that gain is counted. One that runs out of steps may have up to 50 meV left. The size correction (after Kumagai and Oba) uses a static permittivity of 17 to 65 by axis, from our DFT code's perturbation theory with r²SCAN. That functional gives this crystal a direct gap of only 0.53 eV, so the permittivity is a rough one, from a coarse k-mesh that avoids the points of high symmetry. Of two sites it is on the one that is lowest at a charge of +1, by 0.10 eV in PBEsol. Its other charges were started only there, and on another site its levels may differ.", "Aligned by the mean electrostatic potential, HSE06's valence-band top lies 0.13 eV below r²SCAN+rVV10's, and its conduction-band bottom 0.12 eV above r²SCAN+rVV10's, whose gap is 0.42 eV with the supercell's settings. Spin–orbit coupling is left out, and may narrow that gap by up to about 1 eV. Unless it is said below, a deep level stays put while those edges move, so its depth changes by that edge's shift.", "The level (+1/0) is shallow: no deeper state of its electron was found by a search that began in PBEsol, and a hydrogen-like model with a calculated band mass of 0.28 free-electron masses binds it by under 0.01 eV. No negative state was found to be stable in the gap (though the crossing (+1/−1) lies only 0.32 eV inside the conduction band).", "At a charge of +1, it has 3 Bi at 2.93 Å and 2 As at 3.51 Å, where S had 3 Bi at 2.64 to 2.77 Å and 2 As at 3.53 Å.", "At a charge of −1 it or the atoms near it can rearrange, but the best such structure that was found misses being stable by 0.65 eV where it comes nearest: it has 4 Bi at 2.80 to 3.26 Å, 1 As at 3.18 Å and 1 S at 3.36 Å, where S had 3 Bi at 2.64 to 2.77 Å, and lies 0.9 Å off the site, and one Bi atom has moved 0.8 Å towards the defect's site.", "These energies put the crystal 15 meV per atom above its competing phases of other formulas, which is within the functional's error, so it is taken as level with them, which narrows the chemical potentials' range or fixes them.", "At a charge of −1 the extra electrons spread widely from each of the search's usual starting structures that settled in PBEsol, whose conduction band lies too low. So four distorted starting structures were relaxed again at a k-point where that band lies 0.60 eV higher. The lowest structure that kept those electrons localised was relaxed in r²SCAN+rVV10 at the usual k-point, and kept them there too.", "Cl₂ is taken as no richer than at 1000 K and 1 bar, and all else is at 0 K. With the Fermi level less than 0.12 eV above the valence-band top its energy is below zero, so it would form until it had pushed the Fermi level back."]}, "run_times": {"this_property": ["Our DFT code, r²SCAN single point, 2 runs (10 atoms): 8 s (36 k-points) and 12 s (180 k-points) on 4 vCPUs (Intel Xeon).", "Our DFT code, r²SCAN single point with band energies, 3 runs (10 atoms): from 14 s (100 k-points, bands at 4 k-points) to 22 s (108 k-points, bands at 39 k-points) on 4 vCPUs, summing to 58 s.", "Our DFT code, HSE06 single point with band energies (10 atoms, 100 k-points, bands at 5 k-points): 4.3 min on 16 vCPUs (AMD EPYC).", "Our DFT code, r²SCAN DFPT permittivity and Born charges with their ground state (10 atoms, 40 k-points): 2.0 min on 16 vCPUs (AMD EPYC).", "Our DFT code, r²SCAN DFPT Γ-point phonons with their ground state (10 atoms, 40 k-points): 7.0 min on 16 vCPUs (AMD EPYC).", "pydefect, finite-size charge corrections, 12 runs: 2 to 3 s each on 4 vCPUs, summing to 28 s.", "Its runs, timed or not, include those on the perfect crystal, and any on an element, but not those behind its hull of competing phases."]}}